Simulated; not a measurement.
{"formula": "SrMnF4", "space_group": "Cmc2_1", "property": "relaxed structure and formation energy", "method": {"name": "r²SCAN+U (U = 1.7 eV on Mn)", "program": "dft", "known_error": "On oxides and halides with a U in our tests, it missed measured formation enthalpies by 0.03 eV per atom and volumes by 1% on average. Its competing phases and elements may have used any of our builds. Put on one zero, their energies agreed within 0.13 meV per atom in nine of ten, but about one magnetic run in fifty ended in another state."}, "notes": ["The hull is built from a list of measured and predicted phases of these elements, in the same method. Most of those were relaxed by a learned potential and then loosely by DFT, which in a few left the potential's cell as it was.", "The energies of the metals with a U, and of O₂, F₂ and Cl₂, each have a shift that is fitted to measured formation enthalpies.", "In our tests on fluorides of Cr and Co, the method favoured the metal's higher valence by about 0.2 eV per metal atom, which bears on the energy above the hull.", "A label such as F1 counts that element's sites, in the structure's order.", "The formation energy is relative to fcc Sr (ferromagnetic in r²SCAN, unlike the real metal; the moments lower that metal by about 8 meV per Sr atom), Mn's fitted energy and F₂'s fitted energy.", "Its gap is called direct or indirect in the zone of the magnetic cell, which is twice as large as the crystal's primitive cell and folds its bands.", "In our tests on five chlorides and bromides, the gap in r²SCAN with a U was up to 1.5 eV too narrow. We have tested no fluoride, whose gap may be several eV too narrow.", "r²SCAN+U can choose the wrong magnetic order, or give one to a crystal that really has none."], "values": {"formation_energy_eV_per_atom": -3.565, "energy_above_hull_meV_per_atom": 39, "band_gap_eV": 3.83, "gap_is_direct": false, "least_direct_gap_eV": 3.88, "density_g_per_cm3": 4.12, "volume_Å3_per_atom": 14.68, "magnetic_order": "antiferromagnetic", "kind_of_order_is_decided_in_this_method": true, "net_moment_μB_per_formula_unit": 0.0, "dimensions_of_bonding": 3, "is_polar": true, "nearest_neighbours_Å": {"Mn–F": 2.06, "Sr–F": 2.42}, "neighbours": {"Sr": "9 F at 2.42 to 2.85 Å", "Mn": "6 F at 2.06 to 2.19 Å [MnF₆ octahedron, angles 73 to 110°]", "F1": "2 Mn at 2.07 Å (166° apart) and 1 Sr at 2.59 Å", "F2": "1 Mn at 2.19 Å and 3 Sr (1 at 2.42 and 2 at 2.50 Å)", "F3": "1 Mn at 2.10 Å and 3 Sr (2 at 2.56 and 1 at 2.71 Å)", "F4": "2 Mn at 2.06 and 2.18 Å (127° apart) and 2 Sr at 2.85 Å"}, "shortest_distances_of_other_pairs_Å": {"Sr–Mn": 3.51, "Mn–Mn": 3.8}, "lowest_mixture_of_other_formulas": [{"formula": "MnF2", "space_group": "P4_2/mnm", "share_of_atoms": 0.5, "formation_energy_eV_per_atom": -2.953, "structure_is_from": "the Materials Project"}, {"formula": "SrF2", "space_group": "Fm-3m", "share_of_atoms": 0.5, "formation_energy_eV_per_atom": -4.254, "structure_is_from": "the Materials Project"}], "energy_above_that_mixture_meV_per_atom": 39}, "structure": {"cell": {"a": 4.103, "b": 15.217, "c": 5.642}, "sites": [["Sr", "4a", 0, 0.1703, 0], ["Mn", "4a", 0, 0.4166, 0.054], ["F", "4a", 0, 0.0932, 0.5908], ["F", "4a", 0, 0.296, 0.2643], ["F", "4a", 0, 0.3269, 0.7721], ["F", "4a", 0, 0.4568, 0.4256]], "relaxed_in": "r²SCAN+U (U = 1.7 eV on Mn)", "before_relaxation": {"source": "a guess, made by putting other elements into a known structure and scaling its cell", "space_group": "Cmc2_1", "cell": {"a": 4.083, "b": 14.745, "c": 5.735}, "sites": [["Sr", "4a", 0, 0.1558, 0], ["Mn", "4a", 0, 0.4133, 0.0537], ["F", "4a", 0, 0.0846, 0.573], ["F", "4a", 0, 0.2962, 0.2495], ["F", "4a", 0, 0.3375, 0.7629], ["F", "4a", 0, 0.4651, 0.3917]]}}, "notes_on_the_results": {"notes": ["DFT reaches this structure both by itself and after a learned potential has taken the relaxation's first steps. No distortion of lower symmetry was looked for, except any that an order of spins or orbitals brings, so the crystal may be unstable against one.", "Through its 9 F, Sr shares faces with 2 Sr and 2 Mn, edges with 4 Sr and 1 Mn, and corners with 4 Mn. Through its 6 F, Mn shares faces with 2 Sr, an edge with 1 Sr, and corners with 4 Sr and 4 Mn (Mn–F–Mn 127 to 166°).", "Another structure of this formula, one from Alexandria in space group I4_1/a, lies 9 meV per atom below the crystal. That structure has a formation energy of −3.574 eV per atom and 14.7 Å³ per atom, and is listed with 12 atoms in its primitive cell. On its own mesh of k-points, that structure's gap is 4.7 eV in r²SCAN+U (a full calculation may find another magnetic order, and a gap that differs by about 1 eV).", "The relaxed crystal is itself among the listed phases, one built by analogy.", "Occupations of the d shells' natural orbitals, out of 1 for each spin, with U = 1.7 eV on Mn: Mn, majority 1.00 × 3, 0.99 × 2 and minority 0.08, 0.07, 0.03 × 3."]}, "run_times": {"relaxation_and_ground_state": ["The learned potential PET-OMat, first guess at the structure, which DFT may not use (12 atoms): 12 s on 4 vCPUs (AMD EPYC).", "r²SCAN+U single point, 11 runs (spin-polarised): from 13 s (12 atoms, 48 k-points) to 43 s (12 atoms, 216 k-points) on 4 vCPUs (AMD EPYC), summing to 4.3 min.", "r²SCAN+U single point, 2 runs (24 atoms, spin-polarised): 10 s (24 k-points, light settings) and 24 s (120 k-points) on 16 vCPUs (AMD EPYC).", "r²SCAN+U relaxation, 2 runs (12 atoms, spin-polarised, 6 steps): 23 s (36 k-points) and 28 s (48 k-points) on 4 vCPUs (AMD EPYC).", "r²SCAN+U single point with band energies, 2 runs (24 atoms, 120 k-points, spin-polarised): 38 s (bands at 25 k-points) and 57 s (bands at 84 k-points) on 16 vCPUs (AMD EPYC).", "Together these used 56 vCPU-minutes."]}}